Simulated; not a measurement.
{"formula": "ZrO2", "space_group": "P2_1/c", "property": "band gap", "method": {"name": "HSE06, without phonons or spin–orbit coupling, but for the values that name the coupling", "program": "dft"}, "notes": ["HSE06's band edges were sought on its k-mesh, at points where the ground state's bands lie at or near their edges, and where its own levels pointed to a narrower gap. So a place that symmetry doesn't fix is usually taken from those bands, and is only rough.", "Coordinates of k are in the reciprocal axes of the conventional cell."], "caution": "The crystal's structure or ground state is in some doubt; see the notes after the results.", "structure": {"cell": {"a": 5.154, "b": 5.226, "c": 5.331, "beta": 99.41}, "sites": [["Zr", "4e", 0.2239, 0.0421, 0.2903], ["O", "4e", 0.0503, 0.7573, 0.0222], ["O", "4e", 0.4311, 0.1671, 0.6554]], "relaxed_in": "r²SCAN", "starting_structure": "a calculated one from the Open Quantum Materials Database"}, "values": {"band_gap_eV": 5.21, "gap_type": "indirect", "valence_top_at": "Γ", "conduction_bottom_at": "zone-boundary point k = (0.5, 0, 0)", "least_direct_gap_eV": 5.26, "least_direct_gap_at": "near k = (0.45, 0, 0.14)", "band_gap_with_spin_orbit_eV": 5.21}, "measured": ["Another published value of the band gap is 5.5 eV, at an unstated temperature, taken here to be of the form with space group P2_1/c (quoted by Choudhary et al., arXiv:1804.01032, 2018).", "A measured gap includes the effects of vibrations and of spin–orbit coupling, which usually narrow it, and an optical one is lower again by the exciton's binding. Where the gap is indirect, a value that isn't said to be direct or indirect may be the lowest direct gap.", "Measured: band gap 5.5 eV.", "Measured: smallest direct gap 5.3 eV (monoclinic, electron energy loss spectroscopy)."], "ground_state": {"method": "r²SCAN", "program": "dft", "energy_above_hull_meV_per_atom": 0, "band_gap_eV": 4.16, "magnetic_order": "none"}, "notes_on_the_results": {"notes": ["Spin–orbit coupling doesn't change the gap in r²SCAN on this structure, and so is taken not to change HSE06's.", "The remaining notes are on the crystal's structure and ground state.", "The crystal's relaxation moved far from the starting structure."], "on_the_method": {"known_error": "In our tests on crystals other than halides to which it gave 4 to 6 eV, HSE06 missed 14 measured band gaps by 0.4 eV on average, nearly always too narrow, and 28 edges of absorption by as much, either way."}}, "run_times": {"this_property": ["HSE06 single point with band energies (12 atoms, 40 k-points, bands at 5 k-points): 13 s on 16 vCPUs (AMD EPYC).", "r²SCAN+SOC single point with band energies (12 atoms, 72 k-points, with a search for the band edges over many further k-points): 9 s on 16 vCPUs (AMD EPYC).", "Together these used 5.9 vCPU-minutes.", "Of these, the runs added for a study of the band edges with spin–orbit coupling (methods run: r²SCAN+SOC) used 2.4 vCPU-minutes.", "A calculation may also rest on runs that weren't added for it."]}}